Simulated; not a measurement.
{"formula": "IrS2", "space_group": "Pnma", "property": "an insulator's gap by self-consistent GW, the same whatever the starting functional", "method": {"name": "QSGW, starting from the crystal as relaxed in r²SCAN", "program": "VASP 6.6.1; our DFT code", "as_run": ["QSGW, by VASP on top of our DFT code's G₀W₀, on the structure that r²SCAN relaxed in our DFT code, without spin–orbit coupling or phonons. Starting from HSE06, the levels and orbitals are iterated in both G and the screening."], "by_quantity": ["band gap, least direct gap: QSGW"], "in_general": "Quasiparticle self-consistent GW iterates the levels and orbitals until they reproduce themselves, so it doesn't depend on the starting functional. Its screening lacks the attraction between electrons and holes and is too weak, so its gaps were 0.55 eV wider than measured ones on average over 154 crystals (Großmann and colleagues, 2025). Spin–orbit coupling and phonons, which both narrow gaps, are left out. Our DFT code calculates the first step and VASP the further cycles. Our own scripts extrapolate the first step in plane waves and k-points, add the cycles' change, corrected for their coarse mesh, and interpolate onto denser bands."}, "notes": ["QSGW, by VASP on top of our DFT code's G₀W₀, on the structure that r²SCAN relaxed in our DFT code, without spin–orbit coupling or phonons. Starting from HSE06, the levels and orbitals are iterated in both G and the screening."], "structure": {"cell": {"a": 19.947, "b": 3.58, "c": 5.655}, "sites": [["Ir", "4c", 0.0773, 0.25, 0.0733], ["Ir", "4c", 0.3039, 0.25, 0.0588], ["S", "4c", 0.1236, 0.25, 0.4531], ["S", "4c", 0.2633, 0.25, 0.6793], ["S", "4c", 0.3591, 0.25, 0.4366], ["S", "4c", 0.4914, 0.25, 0.7232]], "relaxed_in": "r²SCAN", "starting_structure": "a measured one from the Crystallography Open Database"}, "values": {"band_gap_by_QSGW_in_eV": 1.13, "least_direct_gap_by_QSGW_in_eV": 1.25}, "notes_on_the_results": {"notes": ["Band gap by QSGW: 1.13 eV, indirect, from a point near k = (0, 0.14, 0.17) to the zone-boundary point k = (0, 0.5, 0.5). The least direct gap is 1.25 eV, at Γ. Here k is in the reciprocal axes of the conventional cell.", "Between the two edge states HSE06 gives a gap of 1.30 eV, one step of GW from it gives 1.23 and QSGW gives 1.13.", "Spin–orbit coupling changes r²SCAN's gap by under 0.02 eV, which isn't included."], "on_the_method": {"caveats": ["The numerical error is about ±0.19 eV, its largest part from the wide broadening with which the cycles were run."], "uncertainty_of_the_calculation": {"band gap": "0.19 eV"}}}, "run_times": {"this_calculation": ["Our DFT code, G₀W₀@HSE06 quasiparticle energies with their ground state (24 atoms, 18 k-points, 1,033 bands, 100 eV screening cutoff): 24 min on 16 vCPUs (AMD EPYC).", "Our DFT code, G₀W₀@HSE06 quasiparticle energies with their ground state (24 atoms, 30 k-points, 1,033 bands, 100 eV screening cutoff): 34 min on 60 vCPUs (Intel Xeon).", "Our DFT code, G₀W₀@r²SCAN quasiparticle energies with their ground state (24 atoms, 4 k-points, 1,033 bands, 100 eV screening cutoff): 4.8 min on 4 vCPUs (Intel Xeon).", "Our DFT code, G₀W₀@r²SCAN quasiparticle energies with their ground state, 2 runs (24 atoms, 4 k-points): 4.7 min (1,159 bands, 105 eV screening cutoff) and 7.2 min (2,116 bands, 165 eV screening cutoff) on 16 vCPUs.", "Our DFT code, G₀W₀@r²SCAN quasiparticle energies with their ground state (24 atoms, 4 k-points, 4,016 bands, 260 eV screening cutoff): 19 min on 60 vCPUs (AMD EPYC).", "Our DFT code, r²SCAN single point with band energies (24 atoms, 56 k-points, bands at 13 k-points): 9 s on 16 vCPUs (AMD EPYC).", "Our DFT code, r²SCAN single point with band energies (24 atoms, 56 k-points, bands at 5 k-points): 30 s on 4 vCPUs (Intel Xeon).", "Our DFT code, r²SCAN+SOC single point with band energies (24 atoms, 36 k-points, with a search for the band edges over many further k-points): 14 min on 16 vCPUs (AMD EPYC)."]}}